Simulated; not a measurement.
{"formula": "CaZrO3", "space_group": "Pbam", "property": "Bader charges", "method": {"name": "r²SCAN, with Bader's analysis of the density", "program": "our DFT code", "known_error": "In our tests on over 100 crystals, our DFT code's and VASP's mean charges of an element differed by 0.01 e in the median, and by about 0.3 e at most, in perchlorates, where our DFT code's match a calculation with all the electrons."}, "notes": ["A Bader charge is not an oxidation state: in a salt it's usually smaller, and in an alloy it also counts how the atoms share the space.", "Our own script averages the atoms' charges, and gives any maximum of the density on a bond between two like atoms of a non-metal or metalloid to those atoms.", "The remaining notes are on the crystal's structure and ground state.", "The gap in r²SCAN is typically 20 to 30% too narrow, by our tests."], "structure": {"cell": {"a": 5.755, "b": 11.332, "c": 8.026}, "sites": [["Ca", "4g", 0.2119, 0.1371, 0], ["Ca", "4h", 0.2447, 0.1119, 0.5], ["Zr", "8i", 0.2421, 0.3746, 0.2502], ["O", "4e", 0, 0, 0.3108], ["O", "4f", 0, 0.5, 0.32], ["O", "4g", 0.2316, 0.932, 0], ["O", "4h", 0.2462, 0.8166, 0.5], ["O", "8i", 0.0233, 0.7413, 0.1851]], "relaxed_in": "r²SCAN", "starting_structure": "a calculated one from the Alexandria database"}, "values": {"mean_charges_e": {"Ca": 1.6, "Zr": 2.65, "O": -1.42}, "mean_basin_volumes_Å3": {"Ca": 12.3, "Zr": 9.9, "O": 14.4}}, "ground_state": {"method": "r²SCAN", "program": "our DFT code", "energy_above_hull_meV_per_atom": 27, "magnetic_order": "none"}, "notes_on_the_results": {"notes": ["The remaining notes are on the crystal's structure and ground state.", "The crystal lies 27 meV per atom above another structure of this formula, a measured one (COD 1532747) in space group Pnma."]}, "run_times": {"this_property": ["Our DFT code, r²SCAN single point with Bader charges (40 atoms, 80 k-points): 23 s on 16 vCPUs (Intel Xeon)."]}}